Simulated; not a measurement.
{"material": "amorphous SiO₂/largely crystalline HfO₂ with an oxide layer of 75% La and 25% Mg", "family": "dipole layers between amorphous silica and largely crystalline hafnia", "design": {"dopant": "La", "codopant": "Mg", "share": 25}, "added_cations_1e14_per_cm2": {"La": 5.44, "Mg": 1.81}, "method": "Learned potentials made this structure. NEP89 quenched the two films, and PET-MAD relaxed them, and then, with every mass set to 25 u, melted the middle of the stack at 5000 K, held it at 3200 K for 4.5 ps, cooled it to 1400 K in 9 ps and then to 100 K, and relaxed it. r²SCAN at 500 eV (PAW, Γ point, dipole correction) then relaxed it for up to 12 steps, towards 0.12 eV/Å. Atoms tagged 0 stayed where the potentials put them, and those tagged 2 moved as one body. The undoped stacks' and crystalline oxides' values were calculated beforehand in the DFT code, with the same PAW files. A threshold shift is the vacuum step of a blank, which is the same stack with a layer of HfO₂, less this stack's.", "check_against_measurements": "This method missed its check: for six elements, differences between mean shifts were 0.32 V off, where 0.25 was allowed and predicting no change gives 0.44. That supports a large change's direction, and not its size. The other quantities are unchecked.", "limits": "There is no silicon channel, gate metal or fixed charge, and the layer was put at the interface by hand. The potentials have no explicit long-range electrostatics. PET-MAD's energies favour large dipoles more than r²SCAN's do, so it probably exaggerates differences between layers. The slab's free faces can set its gap. The melt's height is fixed by an assumed volume for each oxide, which the added thickness mostly repeats.", "note": "This is one small glass. Its step scatters from glass to glass by 0.6 to 1.2 V, depending on the layer, so only the mean of many is a prediction. A state's shares are as the DFT code divides it among the atoms, and another division would give other shares.", "zero_of_the_shifts": "The blank only adds HfO₂ to HfO₂, which should shift nothing, yet its vacuum step lies 0.26 ± 0.05 V from that of the stack with no layer, for an unknown cause. So the zero of these shifts is unsure by about that much, and those from the blank were mostly more negative than the measured ones.", "threshold_shift_of_all_cells_V": {"mean": -0.544, "standard_error": 0.069, "cells": 126, "mean_from_the_stack_with_no_layer": -0.279}, "r2SCAN": {"vacuum_step_hafnia_less_silica_eV": -0.549, "slab_gap_eV": 4.258, "highest_filled_state_shares": {"O": 0.94, "Si": 0.0, "Hf": 0.03, "La": 0.02, "Mg": 0.0}, "lowest_empty_state_shares": {"O": 0.6, "Si": 0.1, "Hf": 0.08, "La": 0.19, "Mg": 0.03}, "threshold_shift_V": 0.002, "largest_force_left_eV_per_angstrom": 0.103, "dopants": {"La": {"effective_coordination_number": 4.89, "oxygen_bond_angstrom": 2.41, "share_of_its_oxygens_on_Si": 0.43, "share_of_its_oxygens_on_Hf": 0.61}, "Mg": {"effective_coordination_number": 3.45, "oxygen_bond_angstrom": 1.972, "share_of_its_oxygens_on_Si": 0.71, "share_of_its_oxygens_on_Hf": 0.14}}, "Si_O_Si_bridges": 42, "oxygens_on_one_Si": 12, "O_O_bonds": 0}, "structure_from_the_learned_potentials": {"cell_angstrom": [10.5, 10.5, 29.0], "elements": "O O Si Si O O O O O Si O O O Si Si Si O O Si O Si O O Si O Si O Si O O O O O O O Si Si O Si O Si Si Si O O O Si Si O Si O O O O Si O O Si O O O O O O Si O O O O O Si O Hf O O O O Hf Hf Hf O O O O O Hf O Hf O Hf O O O O Hf Hf O O Hf O O O Hf Hf Hf O O O O Hf O O Hf O O Hf Hf O O O O O O O O Hf O Hf O O O O Hf O O O Hf Hf O Hf O O Hf O O La Mg La O O La O O La Mg O O O O O La O La", "tags": "0101110001010011111010110011101101100000001000010100000110111011010100112212122211112121211122221212111212221122211211221221111211121221222112121111111111111111111", "positions_angstrom": [[4.548, 9.423, 6.216], [9.852, 3.46, 9.292], [1.286, 8.733, 8.825], [0.569, 2.462, 9.741], [8.245, 4.583, 14.254], [3.912, 10.492, 9.684], [8.358, 1.677, 8.386], [8.595, 7.397, 7.68], [8.01, 4.345, 7.492], [4.54, 6.362, 10.209], [7.079, 8.586, 5.727], [0.31, 1.254, 10.786], [4.397, 6.359, 8.603], [4.321, 5.8, 7.107], [5.53, 9.827, 12.834], [3.416, 9.328, 10.665], [8.708, 8.661, 9.925], [7.463, 4.588, 11.68], [7.584, 6.011, 11.078], [0.946, 1.65, 8.368], [9.317, 7.356, 9.112], [2.76, 8.645, 8.138], [5.997, 1.44, 9.646], [8.675, 3.49, 15.376], [8.089, 6.135, 5.5], [7.242, 4.876, 6.147], [6.759, 9.552, 11.754], [4.368, 1.547, 9.627], [3.976, 9.849, 12.134], [6.336, 0.711, 5.244], [5.461, 8.548, 13.859], [3.752, 5.112, 10.907], [6.229, 2.314, 7.284], [4.98, 10.064, 15.91], [4.63, 7.22, 16.028], [0.662, 1.818, 6.758], [0.393, 9.435, 6.15], [3.767, 2.085, 8.218], [6.037, 2.273, 5.686], [2.039, 2.406, 6.182], [8.977, 3.139, 7.955], [6.831, 1.205, 8.284], [10.178, 0.768, 12.214], [0.237, 0.528, 5.852], [6.647, 10.227, 7.663], [4.456, 2.57, 5.545], [3.451, 2.866, 6.801], [8.223, 8.874, 11.47], [1.895, 8.942, 5.709], [2.96, 3.713, 11.336], [9.952, 2.892, 6.673], [6.951, 3.549, 5.175], [3.434, 4.455, 7.083], [9.718, 8.455, 5.557], [8.378, 7.651, 6.092], [3.946, 2.439, 10.916], [1.684, 3.483, 10.338], [3.227, 8.516, 6.564], [9.472, 9.71, 12.108], [0.839, 0.5, 13.342], [3.883, 7.78, 10.674], [3.613, 6.975, 6.236], [2.939, 8.681, 14.916], [6.115, 6.493, 10.551], [6.135, 9.835, 6.166], [8.743, 6.09, 9.922], [0.512, 7.299, 9.002], [8.115, 7.319, 12.109], [0.296, 9.447, 7.764], [5.799, 5.492, 6.541], [4.54, 8.639, 15.253], [1.765, 9.218, 10.366], [1.431, 0.133, 22.296], [5.266, 8.887, 21.816], [8.842, 1.945, 18.288], [0.063, 0.137, 23.768], [0.836, 7.175, 20.087], [9.268, 1.882, 23.396], [1.43, 7.133, 22.294], [9.268, 8.881, 23.398], [3.76, 5.297, 17.751], [6.269, 8.925, 18.267], [5.146, 2.663, 15.59], [9.235, 0.168, 19.954], [5.311, 7.136, 23.774], [7.397, 7.165, 18.287], [8.123, 0.132, 23.824], [4.836, 5.396, 19.65], [2.543, 1.883, 22.012], [0.052, 5.304, 19.72], [1.301, 3.703, 20.138], [2.105, 0.65, 16.176], [0.064, 7.136, 23.769], [8.123, 3.633, 23.823], [4.015, 8.882, 23.4], [6.68, 7.133, 22.301], [8.786, 8.561, 18.666], [0.016, 5.389, 21.811], [2.296, 0.116, 18.12], [7.791, 1.883, 22.012], [3.872, 0.37, 19.529], [1.266, 1.984, 18.208], [7.87, 3.777, 18.693], [1.43, 3.633, 22.295], [4.831, 8.875, 19.628], [8.122, 7.132, 23.825], [5.311, 0.135, 23.773], [7.792, 5.384, 22.011], [3.926, 3.4, 19.319], [5.181, 1.847, 19.691], [7.794, 8.882, 22.012], [5.312, 3.635, 23.775], [4.015, 5.382, 23.401], [10.108, 8.91, 14.875], [1.04, 5.244, 17.946], [4.016, 1.882, 23.401], [7.728, 0.02, 18.559], [6.347, 7.073, 20.135], [0.016, 8.887, 21.812], [5.265, 5.388, 21.817], [3.812, 7.088, 19.709], [0.063, 3.634, 23.767], [2.87, 3.634, 23.823], [7.397, 6.816, 16.329], [2.51, 3.646, 15.91], [10.368, 1.91, 19.707], [6.24, 1.563, 17.951], [6.68, 0.132, 22.301], [6.278, 5.275, 18.254], [9.306, 3.638, 20.076], [7.89, 3.997, 16.694], [2.871, 0.133, 23.823], [6.345, 1.059, 15.797], [0.016, 1.888, 21.81], [2.544, 8.883, 22.008], [1.249, 0.128, 20.103], [9.267, 5.383, 23.397], [6.679, 3.633, 22.301], [5.264, 1.888, 21.817], [2.347, 3.755, 17.914], [0.836, 9.26, 17.881], [2.87, 7.133, 23.822], [10.452, 9.017, 19.693], [2.543, 5.383, 22.01], [8.794, 5.704, 18.795], [8.868, 6.93, 14.658], [1.223, 4.41, 14.567], [10.131, 0.595, 15.654], [7.949, 2.081, 14.957], [2.56, 3.652, 12.909], [5.545, 5.042, 16.07], [0.643, 6.297, 14.36], [5.709, 0.702, 13.652], [1.261, 8.48, 13.491], [7.896, 3.198, 12.829], [9.071, 1.79, 12.617], [6.449, 3.543, 20.156], [7.958, 10.454, 16.541], [10.266, 3.23, 15.374], [6.421, 0.158, 20.2], [3.253, 1.753, 14.559], [3.5, 8.992, 18.039], [2.454, 7.205, 17.28]]}, "structure_after_r2SCAN": {"cell_angstrom": [10.5, 10.5, 29.0], "elements": "O O Si Si O O O O O Si O O O Si Si Si O O Si O Si O O Si O Si O Si O O O O O O O Si Si O Si O Si Si Si O O O Si Si O Si O O O O Si O O Si O O O O O O Si O O O O O Si O Hf O O O O Hf Hf Hf O O O O O Hf O Hf O Hf O O O O Hf Hf O O Hf O O O Hf Hf Hf O O O O Hf O O Hf O O Hf Hf O O O O O O O O Hf O Hf O O O O Hf O O O Hf Hf O Hf O O Hf O O La Mg La O O La O O La Mg O O O O O La O La", "tags": "0101110001010011111010110011101101100000001000010100000110111011010100112212122211112121211122221212111212221122211211221221111211121221222112121111111111111111111", "positions_angstrom": [[4.548, 9.423, 6.216], [9.853, 3.465, 9.284], [1.286, 8.733, 8.825], [0.594, 2.493, 9.721], [8.096, 4.554, 14.117], [3.924, 10.472, 9.617], [8.358, 1.677, 8.386], [8.595, 7.397, 7.68], [8.01, 4.345, 7.492], [4.545, 6.383, 10.202], [7.079, 8.586, 5.727], [0.43, 1.285, 10.776], [4.397, 6.359, 8.603], [4.321, 5.8, 7.107], [5.549, 9.819, 12.722], [3.414, 9.332, 10.622], [8.733, 8.659, 9.881], [7.334, 4.594, 11.584], [7.555, 6.027, 11.034], [0.946, 1.65, 8.368], [9.326, 7.341, 9.102], [2.76, 8.645, 8.138], [5.996, 1.448, 9.643], [8.607, 3.458, 15.204], [8.089, 6.135, 5.5], [7.242, 4.876, 6.147], [6.751, 9.538, 11.62], [4.368, 1.531, 9.614], [3.985, 9.887, 12.062], [6.336, 0.711, 5.244], [5.47, 8.526, 13.717], [3.805, 5.106, 10.9], [6.229, 2.314, 7.284], [4.923, 10.064, 15.715], [4.573, 7.197, 15.85], [0.662, 1.818, 6.758], [0.393, 9.435, 6.15], [3.767, 2.085, 8.218], [6.037, 2.273, 5.686], [2.039, 2.406, 6.182], [8.977, 3.139, 7.955], [6.831, 1.205, 8.284], [10.145, 0.811, 12.135], [0.237, 0.528, 5.852], [6.647, 10.227, 7.663], [4.456, 2.57, 5.545], [3.451, 2.866, 6.801], [8.226, 8.88, 11.41], [1.895, 8.942, 5.709], [2.963, 3.722, 11.267], [9.952, 2.892, 6.673], [6.951, 3.549, 5.175], [3.434, 4.455, 7.083], [9.718, 8.455, 5.557], [8.378, 7.651, 6.092], [3.925, 2.417, 10.898], [1.722, 3.549, 10.222], [3.227, 8.516, 6.564], [9.459, 9.746, 12.027], [0.756, 0.555, 13.311], [3.824, 7.768, 10.669], [3.613, 6.975, 6.236], [2.918, 8.679, 14.692], [6.114, 6.596, 10.516], [6.135, 9.835, 6.166], [8.742, 6.078, 9.905], [0.512, 7.299, 9.002], [8.124, 7.327, 12.057], [0.296, 9.447, 7.764], [5.799, 5.492, 6.541], [4.5, 8.621, 15.084], [1.756, 9.243, 10.35], [1.315, 0.068, 22.095], [5.15, 8.822, 21.616], [8.756, 1.882, 18.103], [-0.053, 0.072, 23.568], [0.748, 7.11, 19.889], [9.152, 1.818, 23.195], [1.315, 7.068, 22.094], [9.152, 8.816, 23.198], [3.691, 5.198, 17.537], [6.193, 8.862, 18.07], [5.135, 2.664, 15.349], [9.15, 0.098, 19.756], [5.195, 7.071, 23.574], [7.315, 7.1, 18.119], [8.007, 0.068, 23.623], [4.743, 5.312, 19.437], [2.427, 1.818, 21.811], [-0.036, 5.244, 19.519], [1.202, 3.636, 19.932], [2.092, 0.606, 16.031], [-0.052, 7.071, 23.568], [8.007, 3.568, 23.622], [3.9, 8.816, 23.199], [6.564, 7.068, 22.1], [8.71, 8.491, 18.475], [-0.1, 5.324, 21.611], [2.231, 0.053, 17.968], [7.675, 1.818, 21.812], [3.79, 0.3, 19.371], [1.154, 1.913, 17.997], [7.78, 3.718, 18.523], [1.315, 3.568, 22.094], [4.762, 8.808, 19.429], [8.007, 7.067, 23.625], [5.196, 0.07, 23.572], [7.676, 5.319, 21.811], [3.824, 3.308, 19.111], [5.089, 1.779, 19.499], [7.678, 8.817, 21.812], [5.196, 3.57, 23.574], [3.899, 5.317, 23.2], [10.073, 8.861, 14.735], [0.963, 5.188, 17.744], [3.9, 1.817, 23.201], [7.644, -0.05, 18.374], [6.235, 7.016, 19.94], [-0.099, 8.822, 21.611], [5.149, 5.323, 21.617], [3.725, 7.013, 19.453], [-0.053, 3.569, 23.566], [2.755, 3.569, 23.622], [7.331, 6.757, 16.168], [2.44, 3.543, 15.725], [10.274, 1.85, 19.508], [6.15, 1.507, 17.76], [6.564, 0.067, 22.1], [6.206, 5.216, 18.073], [9.216, 3.577, 19.89], [7.817, 3.925, 16.532], [2.755, 0.068, 23.623], [6.316, 1.043, 15.624], [-0.1, 1.823, 21.609], [2.428, 8.818, 21.808], [1.16, 0.066, 19.913], [9.151, 5.318, 23.196], [6.564, 3.568, 22.1], [5.149, 1.823, 21.616], [2.252, 3.683, 17.712], [0.768, 9.212, 17.686], [2.754, 7.068, 23.621], [10.368, 8.952, 19.492], [2.427, 5.318, 21.81], [8.709, 5.646, 18.62], [8.872, 6.864, 14.569], [1.186, 4.36, 14.384], [10.107, 0.557, 15.583], [7.94, 2.028, 14.764], [2.5, 3.647, 12.809], [5.533, 5.0, 15.856], [0.644, 6.264, 14.192], [5.768, 0.701, 13.498], [1.212, 8.417, 13.33], [7.739, 3.147, 12.709], [8.998, 1.842, 12.353], [6.338, 3.484, 19.965], [7.901, 10.41, 16.365], [10.199, 3.254, 15.208], [6.33, 0.09, 20.004], [3.204, 1.683, 14.393], [3.448, 8.954, 17.837], [2.41, 7.136, 17.122]]}, "run_times": ["melt and quench of 2 cells with the learned potential PET-MAD, 64 runs (163 atoms): 2,056 to 5,463 s each on 4 vCPUs (AMD EPYC, Intel Xeon).", "r²SCAN relaxation, 126 runs (163 atoms): 130 to 1,142 s each on 16 vCPUs (AMD EPYC, Intel Xeon).", "HSE06 single point, 4 runs (163 atoms): 418 to 1,018 s each on 16 vCPUs (AMD EPYC, Intel Xeon)."]}